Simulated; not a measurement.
{"formula": "Tl4HgPu3O12", "space_group": "Im-3m", "property": "band gap", "method": {"name": "HSE06, without phonons or spin–orbit coupling", "program": "dft", "known_error": "We have no test on such magnets, and in our tests on four magnetic dioxides of actinides HSE06 missed the measured gap by 0.3 eV on average."}, "notes": ["Whether the gap is direct is left open, since the calculated cell is nearly 4 copies of a smaller one, whose bands it folds together.", "Spin–orbit coupling, which is left out, may narrow this gap.", "In our tests on 202 insulators with thallium, it took 0.15 eV off the gap in the median, and up to 1.0.", "HSE06 with spin–orbit coupling isn't set up here for magnets.", "The remaining notes are on the crystal's structure and ground state.", "A partly filled 5f shell has several states in r²SCAN, and a calculation can end in one that is up to 0.1 eV per atom above the lowest, with another gap and another ranking of the magnetic orders.", "r²SCAN puts the filled 5f levels of plutonium too high and the empty ones too low, so the real gap may be much wider than r²SCAN's, as it was by 1.5 to 2 eV in our tests of three dioxides.", "r²SCAN can choose the wrong magnetic order, or give one to a crystal that really has none."], "caution": "The crystal's structure or ground state is in some doubt; see the notes after the results.", "structure": {"cell": {"a": 8.601}, "sites": [["Tl", "8c", 0.25, 0.25, 0.25], ["Hg", "2a", 0, 0, 0], ["Pu", "6b", 0, 0.5, 0.5], ["O", "12d", 0.25, 0, 0.5], ["O", "12e", 0.2775, 0, 0]], "relaxed_in": "r²SCAN", "starting_structure": "a calculated one from the Alexandria database"}, "values": {"band_gap_eV": 1.33, "gap_type": null, "least_direct_gap_eV": null, "band_gap_with_spin_orbit_eV": null}, "ground_state": {"method": "r²SCAN", "program": "dft", "energy_above_hull_meV_per_atom": 120, "band_gap_eV": 0.12, "band_gap_with_spin_orbit_eV": 0.0, "magnetic_order": "ferromagnetic"}, "notes_on_the_results": {"notes": ["The remaining notes are on the crystal's structure and ground state.", "The ground state's moments on plutonium are the spins alone, without the orbital moments that spin–orbit coupling brings. The real moments on plutonium, and their order, may be quite different, or they may vanish.", "The gap depends on the magnetic order: on the k-points of the final runs in r²SCAN, an order with opposed spins at +3.9 meV per Pu has a gap about 0.5 eV wider than the given order's."]}, "run_times": {"this_property": ["HSE06 single point with band energies, 2 runs (20 atoms, 3×3×3 k-mesh, bands at 3 k-points, spin-polarised): 2.5 to 2.9 min each on 16 vCPUs (Intel Xeon).", "PBEsol+U single point, 2 runs (20 atoms, 2×2×2 k-mesh, spin-polarised): 15 to 22 s each on 4 vCPUs (Intel Xeon).", "PBEsol+U search for the lowest filling of the orbitals (20 atoms, 2×2×2 k-mesh, spin-polarised, light settings): 3.9 min on 4 vCPUs (Intel Xeon).", "Together these used 1.8 vCPU-hours."]}}